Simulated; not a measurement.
{"formula": "Mg6Pd2Zn", "space_group": "P-3m1", "property": "orbital make-up of the electronic states", "method": {"name": "r²SCAN, with Löwdin's projections of the states", "program": "our DFT code", "known_error": "In our tests on 61 crystals, our DFT code and VASP agreed within 0.05 eV on a centre and 1 point on a share nine times in ten, but another choice of orbitals often changes a share by 10 to 60% of itself, and typically moves a centre by 0.1 eV, or by 0.3 for an early metal's d and 0.7 for a metal's p."}, "notes": ["Our DFT code projects the states on free atoms' orbitals, made orthogonal by Löwdin's method, and our own script averages over energy, so counts and shares are approximate.", "A shell's centre is the mean energy of the middle 80% of its filled states, over all its element's atoms, and its marks are the means around their 10% and 90% points. Its count includes its share of the bonds, so a formally empty shell has one too.", "In our tests against measurement (in arXiv:1505.05245 and arXiv:2007.11150), r²SCAN put the d states of Zn and Cd 1.6 to 3.2 eV too high.", "Energies are from the Fermi level, and states are counted down to −12 eV, or −17 for Zn 3d. A shell may have gaps between its marks, so its centre is a mean and needn't be a level. Weight in a distant band can pull a mark far out, and the centre too.", "Densities of states are of both spins, and are converged to about 5%, except beside narrow peaks and in dips. Those at the Fermi level are averaged over about 0.1 eV, so beside a steep edge they take in its tail."], "caution": "Some of these results are doubtful; see the notes after them.", "structure": {"cell": {"a": 4.616, "c": 8.667}, "sites": [["Mg", "2c", 0, 0, 0.3049], ["Mg", "2d", "1/3", "2/3", 0.095], ["Mg", "2d", "1/3", "2/3", 0.4386], ["Pd", "2d", "1/3", "2/3", 0.7565], ["Zn", "1a", 0, 0, 0]], "relaxed_in": "r²SCAN", "starting_structure": "a calculated one from the Alexandria database"}, "values": {"filled_shells": {"Pd 4d": {"electrons_per_atom": 9.7, "centre_eV": -3.16, "lower_mark_eV": -3.9, "upper_mark_eV": -2.3}, "Zn 3d": {"electrons_per_atom": 10.0, "centre_eV": -7.72, "lower_mark_eV": -7.8, "upper_mark_eV": -7.7}}, "states_at_the_fermi_level_per_eV_per_atom": 0.28, "mean_states_per_eV_per_atom_in_ranges_from_the_fermi_level": {"−1.5 to 0 eV": 0.37, "−0.3 to 0 eV": 0.3, "0 to 0.3 eV": 0.25, "0 to 1.5 eV": 0.27}, "shares_at_the_fermi_level_percent": {"Pd 4d": 8, "the rest": 92}, "states_at_the_fermi_level_per_eV_per_atom_of_its_element": {"Pd 4d": 0.099, "Zn 3d": 0.003}}, "ground_state": {"method": "r²SCAN", "program": "our DFT code", "energy_above_hull_meV_per_atom": 52, "magnetic_order": "none"}, "notes_on_the_results": {"notes": ["Within 1.5 eV of the Fermi level the density of states, per eV and atom and averaged over about 0.1 eV, is highest (0.41) at −0.95 eV. Within 1.5 eV of the Fermi level it is lowest (0.23) at +0.30 eV.", "The rest of the states lies in shells that aren't named, such as most elements' outer s, or in no orbital, as between the atoms. At the Fermi level it is so large that the named shells are a poor description. Most metals' empty p shells aren't projected on, so their neighbours' counts and shares take in part of that weight."]}, "run_times": {"this_property": ["Our DFT code, r²SCAN single point with density of states (9 atoms, 324 k-points, 2,312-point k-mesh for the density of states): 13 s on 16 vCPUs (AMD EPYC)."]}}